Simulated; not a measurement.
{"formula": "Re", "space_group": "P6_3/mmc", "property": "relaxed structure and ground state", "method": {"name": "BLYP", "program": "dft", "in_general": "The crystal is relaxed with density functional theory in a plane-wave PAW code, using BLYP, a GGA functional, with spin. DFT starts from a learned potential's guess (PET-MAD or PET-OMat) where that lies near the starting structure, and from the starting structure too where the guess goes far. A few collinear magnetic orders are tried wherever a moment survives, and the relaxation keeps the starting symmetry unless such an order lowers it. All this is at 0 K, for perfectly ordered crystals, without zero-point energy, spin–orbit coupling, a Hubbard U or long-range dispersion forces."}, "structure": {"cell": {"a": 2.813, "c": 4.531}, "sites": [["Re", "2c", "1/3", "2/3", 0.25]], "relaxed_in": "BLYP", "starting_structure": "a measured one from the Crystallography Open Database", "before_relaxation": {"space_group": "P6_3/mmc", "cell": {"a": 2.761, "c": 4.458}, "sites": [["Re", "2c", "1/3", "2/3", 0.25]]}}, "values": {"volume_Å3_per_atom": 15.53, "density_g_per_cm3": 19.91, "formation_energy_eV_per_atom": 0.0, "band_gap_eV": 0.0, "magnetic_order": "none"}, "measured": ["Measured at an unlisted temperature: a = 2.761 Å and c = 4.458 Å (Wyckoff, Crystal Structures, volume 1, 1963; COD 9008512). The relaxed volume is 5.5% larger."], "notes_on_the_results": {"notes": ["Relaxed Re: space group P6_3/mmc, 2 atoms in the primitive cell, 15.53 Å³ per atom, 19.91 g/cm³", "Neighbours: Re has 12 Re (6 at 2.79 and 6 at 2.81 Å) [anticuboctahedron].", "Formation energy: 0.000 eV per atom, from hcp Re (space group P6_3/mmc).", "Magnetism: no moments. No lower state came from starting with parallel or opposed spins.", "Band gap (BLYP): none, so it is a metal. The density of states at the Fermi level, averaged over about 0.1 eV, is 0.84 per eV per atom."]}, "run_times": {"this_calculation": ["BLYP single point, 7 runs: from 1 s (2 atoms, 2,250 k-points, light settings) to 11 s (4 atoms, 1,280 k-points, spin-polarised, light settings) on 4 vCPUs, summing to 41 s.", "BLYP relaxation, 2 runs (2 atoms): 10 s (3,564 k-points, 6 steps) and 15 s (8,640 k-points, 4 steps) on 4 vCPUs (AMD EPYC).", "BLYP single point with band energies (2 atoms, 1,764 k-points, bands at 472 k-points): 3 s on 4 vCPUs (AMD EPYC).", "Together these used 4.6 vCPU-minutes."]}}